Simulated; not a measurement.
{"formula": "MgCd4O5", "space_group": "I4/mmm", "property": "band gap under pressure", "method": {"name": "r²SCAN, from cells of slightly less and more volume with the shape and atoms relaxed, at 0 K", "program": "dft", "known_error": "In our tests of r²SCAN on nine mostly stiff crystals without moments, the gap's dE/d ln V was on average 1.0 eV from the measured one and its dE/dP 7 meV per GPa, though a soft crystal's error per GPa can be many times that."}, "notes": ["The remaining notes are on the crystal's structure and ground state.", "Another structure of this formula, one from Alexandria in space group I4/m, lies 15 meV per atom below the crystal.", "The gap of an oxide of Zn, Cd, In or tetravalent Sn in r²SCAN is often half the real one."], "structure": {"cell": {"a": 3.281, "c": 23.119}, "sites": [["Mg", "2a", 0, 0, 0], ["Cd", "4e", 0, 0, 0.1977], ["Cd", "4e", 0, 0, 0.4029], ["O", "2b", 0, 0, 0.5], ["O", "4e", 0, 0, 0.0924], ["O", "4e", 0, 0, 0.3008]], "relaxed_in": "r²SCAN", "starting_structure": "a calculated one from the Alexandria database"}, "values": {"gap_slope_with_pressure_meV_per_GPa": 15.6, "gap_slope_with_log_volume_eV": -2.34, "least_direct_gap_slope_with_log_volume_eV": -5.32, "hydrostatic_bulk_modulus_GPa": 149}, "ground_state": {"method": "r²SCAN", "program": "dft", "energy_above_hull_meV_per_atom": 60, "band_gap_eV": 0.38, "magnetic_order": "none"}, "notes_on_the_results": {"notes": ["With 1% less and more volume (steps of 0.01 in ln V), and the shape and atoms relaxed, the pressure changes by +1.53 and −1.46 GPa, which is a bulk modulus of 149 GPa. Each 1% of volume changes a by 0.33% and c by 0.34%.", "The r²SCAN gap changes by +24 meV when squeezed and by −23 meV when stretched, so dE/d ln V is −2.34 eV and dE/dP is 15.6 meV per GPa.", "The least direct gap changes by +54 meV when squeezed and by −52 meV when stretched, so its dE/d ln V is −5.32 eV and its dE/dP is 35.6 meV per GPa."]}, "run_times": {"this_property": ["r²SCAN relaxation in a fixed cell, 5 runs (10 atoms, 288 k-points): from 11 s (1 step) to 19 s (4 steps) on 4 vCPUs (AMD EPYC), summing to 72 s.", "r²SCAN single point with band energies, 3 runs (10 atoms, 200 k-points, bands at 51 k-points): 12 s each on 4 vCPUs (AMD EPYC), summing to 36 s.", "Together these used 7.2 vCPU-minutes."]}}